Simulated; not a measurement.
{"formula": "Nb4Zn5", "space_group": "I4/mmm", "property": "optical response and colour of a metal", "method": {"name": "r²SCAN", "program": "dft", "known_error": "In our tests on 21 metals, its reflectance near 633 nm missed the measured one by 4 percentage points in the median, but by 19 to 28 in copper, TiN and AuAl₂, and in an earlier test by 38 in VN."}, "notes": ["The spectrum is that of independent particles, without local fields or spin–orbit coupling. The free electrons' damping isn't calculated, but taken as 0.1 eV. The transitions between bands are smeared by 0.1 eV, and their lifetimes, which would smooth peaks and dips, are left out.", "A reflectance is a flat surface's at normal incidence, and the colour is that of its mirror reflection in daylight. They and ε are means over polarisations. The film is free-standing and has that mean ε, and the sunlight is AM1.5G. The sphere is far smaller than the wavelength, and a value for a range is a mean over photon energy. The dip is the lowest clear local minimum from 390 to 750 nm, and its place is only rough.", "The lowest plasmon is taken as the first energy at which ε₁ rises through zero with an ε₂ under 2, or under 5 if that zero is sharp. The strongest peak of energy loss can lie far higher. Over 8 eV ε₁ often grazes zero, so the plasmon can be many eV wide, and another zero could have counted. Its energy hasn't been tested against measurement."], "structure": {"cell": {"a": 9, "c": 3.564}, "sites": [["Nb", "8i", 0.3279, 0, 0], ["Zn", "2a", 0, 0, 0], ["Zn", "8h", 0.331, 0.331, 0]], "relaxed_in": "r²SCAN", "starting_structure": "a calculated one from the Open Quantum Materials Database"}, "values": {"unscreened_plasma_energy_of_free_electrons_eV": 3.92, "least_unscreened_plasma_energy_over_polarisations_eV": 2.81, "polarisation_of_plasmon_and_onset": "along c", "lowest_plasmon_eV": 17.12, "interband_onset_eV": null, "reflectance_percent": {"450 nm": 50, "550 nm": 51, "633 nm": 50, "650 nm": 51}, "permittivity_at_633_nm": {"ε1": 4.9, "ε2": 19}, "dip_in_reflectance": {"wavelength_nm": 430, "reflectance_percent": 49}, "interband_ε2": {"0.5 eV": 65, "0.75 eV": 41, "1 eV": 34, "1.25 eV": 25, "1.5 eV": 22, "2 eV": 19, "3 eV": 20, "5 eV": 11}, "colour_CIELAB": {"L*": 76, "a*": 0, "b*": 1, "C*": 1}, "sunlight_absorbed_by_an_opaque_piece_percent": 43, "daylight_through_a_10_nm_film_percent": 22, "width_of_hyperbolic_range_eV": 0.0, "absorption_of_a_small_sphere_in_water_um2_per_um3": {"400 to 700 nm": 12, "700 to 1350 nm": 5.2}, "mean_interband_ε2_from_800_to_2500_nm": 34}, "ground_state": {"method": "r²SCAN", "program": "dft", "energy_above_hull_meV_per_atom": 112, "magnetic_order": "none"}, "notes_on_the_results": {"notes": ["The free electrons' plasma energy is 3.92 eV (2.8 across c and 5.5 along c). The plasmon is given for light polarised along c, where the crystal conducts best. That polarisation's ε₁ first rises through zero at 1.95 eV, but with an ε₂ of 15 that is too damped to count as a plasmon. The lowest zero that is sharp, or has little loss, is the plasmon at 17.12 eV.", "For light polarised along c, the ε₂ of the transitions between bands is already over 1 at 0.3 eV, the lowest energy that is looked at, so no onset is given. A clear window, in which it stays under 1 just above the plasmon, is looked for only where the plasmon lies under 5 eV.", "At 633 nm, depending on the polarisation, it reflects 51% across c and 49% along c, a contrast of 2 points.", "The absorption of a small sphere of it in water has no strong, clear peak between 0.5 and 5 eV, but rises to 51 μm² per μm³ by 5 eV. The sphere's plasmon needs ε₁ near −3.5 and a small ε₂.", "From 0.72 eV to 1.95 eV, ε₁ is negative for one polarisation and positive for another, and that is the widest of several such stretches. But to count as hyperbolic it has to be larger in size than ε₂ in both, and no such range is 0.05 eV wide. Within that stretch it comes nearest at 1.68 eV, where ε is 7.6 + 23i across c and −5.7 + 17i along c."]}, "run_times": {"this_property": ["r²SCAN single point with independent-particle optics (9 atoms, 648 k-points, 122 bands, k·p interpolation between the k-points): 79 s on 4 vCPUs (AMD EPYC)."]}}